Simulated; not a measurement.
{"formula": "CsNH2SO3", "space_group": "P2_1/c", "property": "surface energy and band edges", "of": {"face": "(1 0 0)", "termination": "O, with Cs at 0.59 Å beneath it as cut"}, "method": {"name": "r²SCAN on a slab, with HSE06 for the band edges that are marked so", "program": "dft", "known_error": "In our tests on ten faces, ionisation energies were on average 0.4 eV off in HSE06 and 0.8 in r²SCAN, and up to 1.1 and 1.7 too low (MgO), and seven faces' affinities 0.3 and 0.4 eV off on average, and up to 0.9 and 1.2; the surface energy is untested."}, "notes": ["The cut breaks 18.7 Cs–O (3.11 to 3.45 Å) bonds per nm², for the two new faces together.", "The slab is bare and stoichiometric. A learned potential (PET-OMat) chose its cut and starting positions, from which r²SCAN relaxed it, with its middle held. A reconstruction may have been missed.", "The remaining notes are on the crystal's structure and ground state.", "The gap in r²SCAN is typically 20 to 30% too narrow, by our tests."], "caution": "The crystal's structure or ground state is in some doubt; see the notes after the results.", "values": {"surface_energy_J_per_m2": 0.2, "ionisation_energy_eV": 6.5, "electron_affinity_eV": 0.52, "ionisation_energy_hse06_eV": 7.33, "electron_affinity_hse06_eV": 0.29, "tensile_surface_stress_averaged_over_directions_N_per_m": 0.2, "outer_atoms_move_out_from_slab_middle_A": {"O": 0.09}}, "structure": {"cell": {"a": 8.231, "b": 7.61, "c": 8.431, "beta": 116.14}, "sites": [["Cs", "4e", 0.1846, 0.1449, 0.4433], ["N", "4e", 0.3573, 0.5325, 0.6443], ["H", "4e", 0.3663, 0.6084, 0.7481], ["H", "4e", 0.4841, 0.0104, 0.1693], ["S", "4e", 0.277, 0.6509, 0.4605], ["O", "4e", 0.105, 0.7209, 0.4431], ["O", "4e", 0.2581, 0.525, 0.3218], ["O", "4e", 0.4064, 0.7089, 0.9764]], "relaxed_in": "r²SCAN", "starting_structure": "a measured one from the Crystallography Open Database", "slab": {"atoms": 96, "thickness_A": 22.2, "surface_cell": {"a": 7.61, "b": 8.43, "gamma": 90.0}}}, "ground_state": {"method": "r²SCAN", "program": "dft", "energy_above_hull_meV_per_atom": 60, "magnetic_order": "none"}, "notes_on_the_results": {"notes": ["Another cut of this face gives 0.15 J/m².", "The remaining notes are on the crystal's structure and ground state.", "Learned potentials relaxed some other structures of this formula and put them higher, and DFT didn't calculate them, so one may still be lower."]}, "run_times": {"this_property": ["The learned potential PET-OMat, first guess at the structure, which DFT may not use (32 atoms): 8 s on 4 vCPUs (Intel Xeon).", "The learned potential PET-OMat, screening and relaxations of candidate slabs, 3 runs (at most 128 atoms): from 3.2 min (1 face) to 15 min (13 faces) on 16 vCPUs, summing to 22 min.", "r²SCAN relaxation in a fixed cell, 8 runs (6 k-points, cell with vacuum): from 33 s (64 atoms, 6 steps) to 3.2 min (96 atoms, 7 steps) on 16 vCPUs (Intel Xeon), summing to 12 min.", "r²SCAN single point, 15 runs: from 9 s (32 atoms, 36 k-points) to 99 s (160 atoms, 6 k-points, cell with vacuum) on 16 vCPUs (Intel Xeon), summing to 7.9 min.", "r²SCAN single point with band energies, 4 runs (cell with vacuum): from 59 s (96 atoms, 9 k-points, bands at 16 k-points) to 6.2 min (160 atoms, 6 k-points, bands at 14 k-points) on 16 vCPUs (Intel Xeon), summing to 11 min.", "r²SCAN single point with band energies (32 atoms, 20 k-points, bands at 1 k-point): 24 s on 4 vCPUs (Intel Xeon).", "HSE06 single point with band energies (32 atoms, 20 k-points, bands at 1 k-point): 34 s on 16 vCPUs (Intel Xeon).", "HSE06 single point, 4 runs (cell with vacuum): from 42 s to 2.2 min (both of those: 64 atoms, 4 k-points) on 16 vCPUs (Intel Xeon), summing to 6.7 min.", "Together these used 16 vCPU-hours.", "These runs were for 4 cuts of its faces together."]}}